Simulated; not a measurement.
{"formula": "SrLaGaO4", "space_group": "I4mm", "property": "point defect", "of": {"defect": "O vacancy", "site": ["O", "4b", 0, 0.5, 0.147]}, "method": {"name": "HSE06 supercell at one k-point, with the atoms held where r²SCAN left them after a search in PBEsol, and corrected for its size", "program": "VASP 6.6.1, with our DFT code for the band gap and the permittivities, and pydefect 0.10.1 for the correction", "known_error": "Seven anion vacancies' levels were 0.5 eV from measured ones on average."}, "notes": ["Charges from +2 to 0 were calculated, in a supercell of 63 atoms whose images lie 10.3 Å apart. There, at one mean-value k-point, away from Γ, VASP relaxed nine defect structures with PBEsol, and then, with r²SCAN, the best at each charge that the defect held. A relaxation stops, often at its first step in the second functional, once it is predicted to gain under 4 meV more in the first or 8 meV in the second, and that gain is counted. One that runs out of steps may have up to 50 meV left. The size correction (after Kumagai and Oba) uses a static permittivity of 21 to 29 by axis. Of three sites it is on the one that is lowest at a charge of +2, by 0.04 and 0.38 eV in PBEsol. Its other charges were started only there, and on another site its levels may differ.", "The remaining notes are on the crystal's structure and ground state.", "The gap in r²SCAN is typically 20 to 30% too narrow, by our tests."], "caution": "Some of these results are doubtful; see the notes after them.", "values": {"host_band_gap_eV": 4.79, "stable_charges": [2, 1, 0], "further_charges_may_be_stable": true, "transition_levels": [{"charges": "+2/+1", "above_valence_band_eV": 3.22, "below_conduction_band_eV": 1.56}, {"charges": "+1/0", "above_valence_band_eV": 3.31, "below_conduction_band_eV": 1.48}]}, "structure": {"cell": {"a": 3.849, "c": 12.575}, "sites": [["Sr", "2a", 0, 0, 0], ["La", "2a", 0, 0, 0.2836], ["Ga", "2a", 0, 0, 0.6353], ["O", "2a", 0, 0, 0.4739], ["O", "2a", 0, 0, 0.8068], ["O", "4b", 0, 0.5, 0.147]], "relaxed_in": "r²SCAN", "starting_structure": "a calculated one from the Materials Project"}, "ground_state": {"method": "r²SCAN", "program": "our DFT code", "energy_above_hull_meV_per_atom": 0, "magnetic_order": "none"}, "notes_on_the_results": {"notes": ["VASP then ran HSE06 on three of the defect's structures and on the perfect cell, with the atoms held. Those are the states that were stable in r²SCAN or might become so, and the hybrid hasn't tested any other charge. The valence-band top is the perfect cell's highest level, moved by r²SCAN's step from its k-point to the true top, and the gap of 4.8 eV is HSE06's by our DFT code.", "As the Fermi level rises through the gap, the defect's charge goes from +2 to +1, then 0. (+2/+1) lies 3.22 eV above the valence-band top and 1.56 eV below the conduction-band bottom. (+1/0) lies 3.31 eV above the valence-band top and 1.48 eV below the conduction-band bottom. No negative state was found to be stable in the gap.", "Counting from the valence-band top, the study from r²SCAN's energies, in the same gap, has (+2/+1) at 3.16 eV; (+1/0) at 3.32 eV.", "At a charge of +2, its 2 nearest Ga (at first 1.93 Å away) move about 0.1 Å outwards. At a charge of +1, with one unpaired electron and 43% of the atoms' spin on two Ga and two O, its 2 nearest Ga (at first 1.93 Å away) move about 0.05 Å inwards. At a charge of 0, its 2 nearest Ga (at first 1.93 Å away) move about 0.25 Å inwards.", "Much of the conduction-band bottom lies on La, whose 4f levels r²SCAN misplaces, so the defect's levels are less sure than usual. No run was made at a negative charge, since the search stops where PBEsol shows no level of the defect's own for more electrons, so such a state isn't ruled out.", "The charge +1 is stable by only 0.04 eV, which is within this method's error, so it may not be stable at all. HSE06 often makes so wide a gap too narrow, by a few tenths of an eV or, in the widest, by over 2 eV, so levels may lie further from one edge or both than is given, and one just inside the true gap may be missed."]}, "run_times": {"this_property": ["Our DFT code, r²SCAN single point (7 atoms, 100 k-points): 5 s on 4 vCPUs (Intel Xeon).", "Our DFT code, HSE06 single point with band energies (7 atoms, 75 k-points, bands at 4 k-points): 23 s on 16 vCPUs (Intel Xeon).", "Our DFT code, r²SCAN single point with band energies (7 atoms, 243 k-points, bands at 4 k-points): 5 s on 4 vCPUs (Intel Xeon).", "Our DFT code, r²SCAN DFPT Γ-point phonons, permittivity and Born charges with their ground state (7 atoms, 100 k-points, further k-points of its own for the field's response): 29 s on 4 vCPUs (AMD EPYC).", "pydefect, finite-size charge corrections, 10 runs: 2 to 4 s each on 4 vCPUs (Intel Xeon), summing to 24 s.", "Its runs, timed or not, include those on the perfect crystal, and the semilocal search for the defect's structures."]}}